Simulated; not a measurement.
{"formula": "Mg3MnS4", "space_group": "P2/c", "property": "relaxed structure and formation energy", "method": {"name": "r²SCAN", "program": "dft", "known_error": "On compounds other than oxides and halides in our tests, it missed measured formation enthalpies by 0.06 eV per atom and volumes by 1.6% on average. Its competing phases and elements may have used any of our builds. Put on one zero, their energies agreed within 0.13 meV per atom in nine of ten, but about one magnetic run in fifty ended in another state."}, "notes": ["A learned potential took the relaxation's first steps, and DFT finished it. No distortion of lower symmetry was looked for, except any that an order of spins or orbitals brings, so the crystal may be unstable against one.", "The hull is built from a list of measured and predicted phases of these elements, in the same method. Most of those were relaxed by a learned potential and then loosely by DFT, which in a few left the potential's cell as it was.", "In our tests the cohesive energies of 22 transition metals missed by 0.4 eV per atom on average, and a compound carries its elements' errors in proportion.", "A label such as Mg1 counts that element's sites, in the structure's order.", "The formation energy is relative to hcp Mg, antiferromagnetic δ-Mn (lower in r²SCAN than its usual form) and orthorhombic S₈.", "Our list of phases has no other structure of this formula, so none was compared.", "Its gap is called direct or indirect in the zone of the magnetic cell, which is twice as large as the crystal's primitive cell and folds its bands.", "r²SCAN can choose the wrong magnetic order, or give one to a crystal that really has none."], "caution": "Some of these results are doubtful; see the notes after them.", "structure": {"cell": {"a": 6.371, "b": 7.359, "c": 6.372, "beta": 109.46}, "sites": [["Mg", "2e", 0, 0.1249, 0.25], ["Mg", "2e", 0, 0.6254, 0.25], ["Mg", "2f", 0.5, 0.3746, 0.25], ["Mn", "2f", 0.5, 0.8741, 0.25], ["S", "4g", 0.2502, 0.3751, 0.4999], ["S", "4g", 0.2503, 0.1247, 0.0001]], "relaxed_in": "r²SCAN", "before_relaxation": {"source": "a calculated one from the Alexandria database", "space_group": "P2/c", "cell": {"a": 6.39, "b": 7.379, "c": 6.391, "beta": 109.5}, "sites": [["Mg", "2e", 0, 0.1244, 0.25], ["Mg", "2e", 0, 0.6257, 0.25], ["Mg", "2f", 0.5, 0.3745, 0.25], ["Mn", "2f", 0.5, 0.874, 0.25], ["S", "4g", 0.2507, 0.3743, 0.5008], ["S", "4g", 0.2518, 0.1239, 0.0002]]}}, "values": {"formation_energy_eV_per_atom": -1.519, "energy_above_hull_meV_per_atom": 19, "cohesive_energy_eV_per_atom": 4.04, "band_gap_eV": 2.71, "gap_is_direct": false, "least_direct_gap_eV": 2.79, "density_g_per_cm3": 3.02, "volume_Å3_per_atom": 17.6, "magnetic_order": "antiferromagnetic", "kind_of_order_is_decided_in_this_method": true, "net_moment_μB_per_formula_unit": 0.0, "dimensions_of_bonding": 3, "is_polar": false, "nearest_neighbours_Å": {"Mg–S": 2.6, "Mn–S": 2.6}, "neighbours": {"Mg1": "6 S at 2.60 Å [MgS₆ octahedron]", "Mg2": "6 S at 2.60 Å [MgS₆ octahedron]", "Mg3": "6 S at 2.60 Å [MgS₆ octahedron]", "Mn": "6 S at 2.60 Å [MnS₆ octahedron]", "S1": "1 Mn at 2.60 Å and 5 Mg at 2.60 Å", "S2": "4 Mg at 2.60 Å and 2 Mn at 2.60 Å"}, "shortest_distances_of_other_pairs_Å": {"Mg–Mn": 3.67, "Mg–Mg": 3.68, "Mn–Mn": 3.69}, "lowest_mixture_of_other_formulas": [{"formula": "MgS", "space_group": "Fm-3m", "share_of_atoms": 0.75, "formation_energy_eV_per_atom": -1.677, "structure_is_from": "the Materials Project"}, {"formula": "MnS", "space_group": "F-43m", "share_of_atoms": 0.25, "formation_energy_eV_per_atom": -1.12, "structure_is_from": "the Materials Project"}], "energy_above_that_mixture_meV_per_atom": 19}, "notes_on_the_results": {"notes": ["Through its 6 S, Mg1 shares edges with 8 Mg and 4 Mn, and corners with 4 Mg (Mg–S–Mg 180°) and 2 Mn. Through its 6 S, Mg2 shares edges with 10 Mg and 2 Mn, and corners with 2 Mg (Mg–S–Mg 180°) and 4 Mn. Through its 6 S, Mg3 shares edges with 8 Mg and 4 Mn, and corners with 6 Mg (Mg–S–Mg 180°). Through its 6 S, Mn shares edges with 10 Mg and 2 Mn, and corners with 6 Mg.", "The MnS in the mixture lies 45 meV per atom below its usual form, which is in space group Fm-3m (COD 9008675).", "The relaxed crystal is itself among the listed phases, one from Alexandria.", "Without a U, the gap in r²SCAN of a compound with moments on an open d shell can be several times too narrow."]}, "run_times": {"relaxation_and_ground_state": ["The learned potential PET-OMat, first guess at the structure, which DFT may not use (16 atoms): 12 s on 4 vCPUs (AMD EPYC).", "r²SCAN single point, 12 runs (spin-polarised): from 8 s (16 atoms, 24 k-points, light settings) to 17 s (16 atoms, 40 k-points) on 4 vCPUs (AMD EPYC), summing to 2.4 min.", "r²SCAN single point, 6 runs (spin-polarised): from 6 s (32 atoms, 12 k-points, light settings) to 14 s (16 atoms, 128 k-points) on 16 vCPUs (AMD EPYC), summing to 58 s.", "r²SCAN relaxation (16 atoms, 40 k-points, spin-polarised, 6 steps): 13 s on 16 vCPUs (AMD EPYC).", "r²SCAN single point with band energies, 2 runs (32 atoms, 64 k-points, spin-polarised): 49 s (bands at 70 k-points) and 57 s (bands at 68 k-points) on 16 vCPUs (AMD EPYC).", "Together these used 58 vCPU-minutes."]}}